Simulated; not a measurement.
{"formula": "Ba2OSe", "space_group": "Cmc2_1", "property": "electric field gradients and quadrupole couplings", "method": {"name": "r²SCAN+rVV10", "program": "dft", "known_error": "In our tests on 74 crystals, 83 quadrupole couplings of various elements lay typically 10% from the measured ones, and within 25% four times in five, though small ones can be far off."}, "notes": ["The gradients are for atoms at rest. Vzz is the tensor's principal value of largest size. A coupling is the size of eQVzz/h, for the isotope's tabulated quadrupole moment Q (Stone, IAEA, INDC(NDS)-0833, 2021). A site's number counts its element's sites in the structure's order.", "The remaining notes are on the crystal's structure and ground state.", "The gap in r²SCAN+rVV10 is typically 20 to 30% too narrow, by our tests."], "caution": "The crystal's structure or ground state is in some doubt; see the notes after the results.", "structure": {"cell": {"a": 4.408, "b": 16.903, "c": 6.823}, "sites": [["Ba", "4a", 0, 0.057, 0], ["Ba", "4a", 0, 0.3303, 0.0849], ["O", "4a", 0, 0.0808, 0.6406], ["Se", "4a", 0, 0.3194, 0.6038]], "relaxed_in": "r²SCAN+rVV10", "starting_structure": "a calculated one from the Open Quantum Materials Database"}, "values": {"sites": {"Ba1": {"Vzz_1e21_V_per_m2": -19.8, "asymmetry": 0.43, "isotope": "137Ba", "quadrupole_coupling_size_MHz": 113, "highest_NQR_line_MHz": 58.2}, "Ba2": {"Vzz_1e21_V_per_m2": -11.0, "asymmetry": 0.55, "isotope": "137Ba", "quadrupole_coupling_size_MHz": 63.0, "highest_NQR_line_MHz": 33.1}, "O": {"Vzz_1e21_V_per_m2": 2.19, "asymmetry": 0.72, "Vzz_axis": "along a", "isotope": "17O", "quadrupole_coupling_size_MHz": 1.35, "highest_NQR_line_MHz": 0.375}, "Se": {"Vzz_1e21_V_per_m2": -5.0, "asymmetry": 0.45}}}, "ground_state": {"method": "r²SCAN+rVV10", "program": "dft", "energy_above_hull_meV_per_atom": 142, "magnetic_order": "none"}, "notes_on_the_results": {"notes": ["By Löwdin's projections, O's p orbital along the axis of Vzz holds 1.64 electrons, and the two across it 1.67 each on average. These counts move charge from anions to cations, so they compare only between sites with like neighbours, and to about 0.03 electron. In our tests an imbalance of under 0.2 electron followed the gradient poorly.", "The remaining notes are on the crystal's structure and ground state.", "Another structure of this formula, one built by analogy with a form of Ba₂OTe, in space group P4/nmm, lies 114 meV per atom below the crystal."]}, "run_times": {"this_property": ["r²SCAN+rVV10 single point with electric field gradients (8 atoms, 162 k-points): 45 s on 4 vCPUs (Intel Xeon).", "r²SCAN+rVV10 single point (8 atoms, 162 k-points): 61 s on 4 vCPUs (Intel Xeon).", "Together these used 7.1 vCPU-minutes."]}}